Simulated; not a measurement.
{"formula": "Ta6CrRu5", "space_group": "Cmmm", "property": "plasma frequency and Fermi velocity", "method": {"name": "r²SCAN", "program": "The DFT code and BoltzTraP2 26.3.1", "known_error": "In our tests on 28 metals, its plasma frequencies missed the measured ones by 13% in the median and were mostly too high, most of all in the magnets Fe and FeSn, at 1.7 and 2.6 times the measured."}, "notes": ["BoltzTraP2 interpolated the bands from 1222 irreducible k-points. The sums over the Fermi surface are at 300 K, without spin–orbit coupling. The plasma frequency is Drude's, unscreened. All electrons are taken to have one mean free path λ, which isn't calculated. Correlations that make electrons heavier are left out.", "These are the figures of the magnetic order that is given, and can change much with that order.", "The remaining notes are on the crystal's structure and ground state.", "r²SCAN puts the magnetic metals Cr, Fe and Co too low in energy beside many of their compounds, so one that has been made can seem unstable, most of all where that element is among its competing phases."], "caution": "The crystal's structure or ground state is in some doubt; see the notes after the results.", "structure": {"cell": {"a": 4.412, "b": 13.267, "c": 6.358}, "sites": [["Ta", "4k", 0, 0, 0.2414], ["Ta", "8n", 0, 0.3377, 0.2459], ["Cr", "2b", 0.5, 0, 0], ["Ru", "2c", 0.5, 0, 0.5], ["Ru", "4i", 0, 0.1699, 0], ["Ru", "4j", 0, 0.1685, 0.5]], "relaxed_in": "r²SCAN", "starting_structure": "a calculated one from the Alexandria database"}, "values": {"plasma_frequency_eV": 3.92, "rms_fermi_velocity_1e5_m_per_s": 3.21, "resistivity_times_mean_free_path_1e-16_ohm_m2": 11.8, "lowest_plasma_frequency_eV": 3.19, "highest_plasma_frequency_eV": 4.49, "resistivity_times_mean_free_path_along_best_axis_1e-16_ohm_m2": 9.03, "resistivity_times_mean_free_path_along_worst_axis_1e-16_ohm_m2": 16.6, "spin_polarisation_of_current_percent": 13}, "ground_state": {"method": "r²SCAN", "program": "dft", "energy_above_hull_meV_per_atom": 52, "magnetic_order": "ferromagnetic", "kind_of_order_is_decided_in_this_method": false}, "notes_on_the_results": {"notes": ["The plasma frequency is 4.49 eV along c, 3.97 along a and 3.19 along b, with a root mean square of 3.92.", "The resistivity times λ is 9.03 × 10⁻¹⁶ Ω m² along c, 11.9 along a and 16.6 along b, with a harmonic mean of 11.8.", "The mean plasma frequency is 2.94 eV for the majority spin and 2.59 eV for the minority spin, which add in squares. In these sums the two spins have 0.61 and 0.28 states per eV and atom, with root-mean-square velocities of 2.91 and 3.78 × 10⁵ m/s. With one relaxation time, the current's spin polarisation is 13%, in favour of the majority spin.", "The remaining notes are on the crystal's structure and ground state.", "The magnetic order is undecided, since the lowest states are too close to rank with confidence. DFT often gives a metal weak moments that the real one lacks, so this one's may not be real."]}, "run_times": {"this_property": ["r²SCAN single point with band energies, 9 runs (12 atoms, 480 k-points, spin-polarised): from 35 s (bands at 83 k-points) to 64 s (bands at 320 k-points) on 16 vCPUs (AMD EPYC), summing to 7.5 min.", "BoltzTraP2, band interpolation and Boltzmann transport, 4 runs (12 atoms): from 10 s (24 bands, 83 irreducible k-points) to 24 s (23 bands, 1,222 irreducible k-points) on 4 vCPUs (AMD EPYC), summing to 62 s.", "Together these used 2.1 vCPU-hours."]}}